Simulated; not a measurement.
{"formula": "MgNi2Sn", "space_group": "P6_3/mmc", "property": "orbital make-up of the electronic states", "method": {"name": "r²SCAN, with Löwdin's projections of the states", "program": "our DFT code", "known_error": "In our tests on 61 crystals, our DFT code and VASP agreed within 0.05 eV on a centre and 1 point on a share nine times in ten, but another choice of orbitals often changes a share by 10 to 60% of itself, and typically moves a centre by 0.1 eV, or by 0.3 for an early metal's d and 0.7 for a metal's p."}, "notes": ["Our DFT code projects the states on free atoms' orbitals, made orthogonal by Löwdin's method, and our own script averages over energy, so counts and shares are approximate.", "A shell's centre is the mean energy of the middle 80% of its filled states, over all its element's atoms, and its marks are the means around their 10% and 90% points. Its count includes its share of the bonds, so a formally empty shell has one too.", "Energies are from the Fermi level, and states are counted down to −12 eV, or −17 for Sn 5s and Sn 5p. A shell may have gaps between its marks, so its centre is a mean and needn't be a level. Weight in a distant band can pull a mark far out, and the centre too.", "Densities of states are of both spins, and are converged to about 5%, except beside narrow peaks and in dips. Those at the Fermi level are averaged over about 0.1 eV, so beside a steep edge they take in its tail.", "The rest of the states lies in shells that aren't named, such as most elements' outer s, or in no orbital, as between the atoms. Most metals' empty p shells aren't projected on, so their neighbours' counts and shares take in part of that weight.", "These states are calculated without spin–orbit coupling, which would split Sn 5p."], "structure": {"cell": {"a": 4.259, "c": 7.558}, "sites": [["Mg", "2a", 0, 0, 0], ["Ni", "4f", "1/3", "2/3", 0.5899], ["Sn", "2c", "1/3", "2/3", 0.25]], "relaxed_in": "r²SCAN", "starting_structure": "a calculated one from the Open Quantum Materials Database"}, "values": {"filled_shells": {"Ni 3d": {"electrons_per_atom": 9.0, "centre_eV": -1.69, "lower_mark_eV": -3.0, "upper_mark_eV": -0.6}, "Sn 5s": {"electrons_per_atom": 1.5, "centre_eV": -8.19, "lower_mark_eV": -9.8, "upper_mark_eV": -4.1}, "Sn 5p": {"electrons_per_atom": 3.5, "centre_eV": -3.61, "lower_mark_eV": -5.9, "upper_mark_eV": -0.9}}, "states_at_the_fermi_level_per_eV_per_atom": 0.46, "mean_states_per_eV_per_atom_in_ranges_from_the_fermi_level": {"−1.5 to 0 eV": 1.39, "−0.3 to 0 eV": 0.56, "0 to 0.3 eV": 0.4, "0 to 1.5 eV": 0.28}, "shares_at_the_fermi_level_percent": {"Ni 3d": 63, "Sn 5p": 22, "Sn 5s": 2, "the rest": 13}, "states_at_the_fermi_level_per_eV_per_atom_of_its_element": {"Ni 3d": 0.58, "Sn 5s": 0.038, "Sn 5p": 0.4}}, "ground_state": {"method": "r²SCAN", "program": "our DFT code", "energy_above_hull_meV_per_atom": 11, "magnetic_order": "none"}, "notes_on_the_results": {"notes": ["Within 1.5 eV of the Fermi level the density of states, per eV and atom and averaged over about 0.1 eV, is highest (2.30) at −0.75 eV. It stays above half of that from −1.33 to −0.53 eV. Within 1.5 eV of the Fermi level it is lowest (0.17) at the upper end of that range."]}, "run_times": {"this_property": ["Our DFT code, r²SCAN single point with density of states (8 atoms, 500 k-points, 2,916-point k-mesh for the density of states): 38 s on 4 vCPUs (AMD EPYC)."]}}